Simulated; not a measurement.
{"formula": "PuTa3O10", "space_group": "Fddd", "property": "magnetic ground state among collinear orders", "method": {"name": "r²SCAN+U (U = 1 eV on Pu)", "program": "dft", "known_error": "Our tests don't give its error for the magnetic order of a compound of Np or Pu, and it can choose the wrong order, or give one to a crystal that really has none."}, "notes": ["The moments are spins alone, and a site's is that within a sphere whose radius is about 0.4 of its atom's shortest bond.", "A label such as O2 counts that element's sites, in the structure's order.", "The values with spin–orbit coupling rest on a further run, with no atom moved and the spins started along c. All the others leave it out. A small change in an actinide's spin doesn't show that the coupling matters little.", "The moments on plutonium are the spins alone, without the orbital moment, which opposes the spin and is usually as large or larger. The real moments on plutonium, and their order, may be quite different, or they may vanish.", "With spin–orbit coupling a gap in r²SCAN+U is usually too narrow, so it needn't be nearer the real one than the gap without."], "caution": "Some of these results are doubtful; see the notes after them.", "values": {"magnetic_order": "ferromagnetic", "kind_of_order_is_decided_in_this_method": false, "net_moment_μB_per_formula_unit": 3.0, "magnetisation_T": 0.18, "site_moments_μB": {"Pu": 2.53, "O2": -0.16}, "with_spin_orbit": {"sizes_of_spin_moments_μB": {"Pu": 2.43, "O": {"from": 0.0, "to": 0.15}}, "net_spin_moment_μB_per_formula_unit": 2.91}, "without_it_on_the_same_k_points": {"sizes_of_spin_moments_μB": {"Pu": 2.53, "O": {"from": 0.0, "to": 0.16}}, "net_spin_moment_μB_per_formula_unit": 3.0}, "list_of_orders": [{"order": "spins opposed in half of the Pu–Pu pairs at 5.45 Å and none at 7.42 Å", "energy_meV_per_magnetic_atom": -0.2}, {"order": "spins opposed in half of the Pu–Pu pairs at 5.45 Å and all at 7.42 Å", "energy_meV_per_magnetic_atom": -0.1}, {"order": "spins opposed in 1/4 of the Pu–Pu pairs at 5.45 Å and half at 7.42 Å", "energy_meV_per_magnetic_atom": -0.1}, {"order": "spins opposed in 3/4 of the Pu–Pu pairs at 5.45 Å and half at 7.42 Å", "energy_meV_per_magnetic_atom": -0.1}, {"order": "parallel spins", "energy_meV_per_magnetic_atom": 0}, {"order": "spins opposed in all of the Pu–Pu pairs at 5.45 Å and none at 7.42 Å", "energy_meV_per_magnetic_atom": 0.1}]}, "structure": {"origin_choice": 2, "cell": {"a": 7.439, "b": 12.848, "c": 15.954}, "sites": [["Pu", "8a", 0.125, 0.125, 0.125], ["Ta", "8b", 0.125, 0.125, 0.625], ["Ta", "16g", 0.125, 0.125, 0.3871], ["O", "16f", 0.125, 0.3298, 0.125], ["O", "16g", 0.125, 0.125, 0.0107], ["O", "16g", 0.125, 0.125, 0.5017], ["O", "32h", 0.0702, 0.2724, 0.8787]], "relaxed_in": "r²SCAN+U (U = 1 eV on Pu)", "starting_structure": "a guess, made by putting other elements into another crystal's structure, and relaxing or resizing it with learned potentials"}, "ground_state": {"method": "r²SCAN+U", "program": "dft", "energy_above_hull_meV_per_atom": 0}, "notes_on_the_results": {"notes": ["By their coarse meshes of k-points, the list's energies can be several meV off.", "The lowest orders that were compared lie within 1 meV per magnetic atom of each other, so in this method the crystal would order only below about 10 K, if at all, unless other pairs of spins couple more strongly.", "The magnetic order is undecided, since the lowest states are too close to rank with confidence. One of them has opposed spins and no net moment, and the values are for another.", "This is the lowest state found from seven collinear starts. The list's distances and energies, per Pu, are from rougher runs with fewer k-points, on the structure relaxed from parallel spins. With the full k-points, and relaxed only where that promised a gain, the best other state lies within 0.1 meV per Pu of it. The gap depends on the order: in r²SCAN+U and on the same k-points, another state, with opposed spins and no net moment, has a gap that is 0.07 eV wider. The list leaves out the state without moments, which lies at +2885.", "The electrons with a U may settle in several states, and this is the lowest that a search found in this cell."]}}